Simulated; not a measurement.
{"formula": "Er3Au3Sb4", "space_group": "I-43d", "property": "band gap", "method": {"name": "HSE06, without phonons or spin–orbit coupling, but for the values that name the coupling", "program": "our DFT code", "known_error": "In our tests on six semiconductors with 4f electrons in the core, HSE06's gap was narrower than the measured one, mostly an edge of absorption, by 0.35 eV on average and by up to 0.6."}, "notes": ["HSE06's band edges were sought on its k-mesh, at points where the ground state's bands lie at or near their edges, and where its own levels pointed to a narrower gap. So a place that symmetry doesn't fix is usually taken from those bands, and is only rough.", "Real 4f levels can lie within the gap, and absorb light below it.", "Coordinates of k are in the reciprocal axes of the conventional cell.", "The remaining notes are on the crystal's structure and ground state.", "Er is calculated as trivalent, with its 4f electrons held in the core, so their moment and levels are left out. Its PAW file is pslibrary's, regenerated with an added f projector that was set by agreement with VASP.", "The ground state's values with spin–orbit coupling are our DFT code's without it, plus the changes that VASP finds in r²SCAN, since our DFT code can't add it with our PAW files that hold 4f electrons in the core."], "caution": "The crystal's structure or ground state is in some doubt; see the notes after the results.", "values": {"band_gap_eV": 0.97, "gap_type": "indirect", "valence_top_at": "near k = (0.29, 0.29, 0)", "conduction_bottom_at": "Γ", "least_direct_gap_eV": 1.16, "least_direct_gap_at": "Γ", "band_gap_with_spin_orbit_eV": 0.86, "least_direct_gap_with_spin_orbit_eV": 1.03}, "structure": {"cell": {"a": 9.832}, "sites": [["Er", "12a", 0.375, 0, 0.25], ["Au", "12b", 0.875, 0, 0.25], ["Sb", "16c", 0.0881, 0.0881, 0.0881]], "relaxed_in": "r²SCAN", "starting_structure": "a calculated one from the Materials Project"}, "ground_state": {"method": "r²SCAN", "program": "our DFT code", "energy_above_hull_meV_per_atom": 0, "band_gap_eV": 0.79, "band_gap_with_spin_orbit_eV": 0.68, "magnetic_order_without_4f_moments": "none"}, "notes_on_the_results": {"notes": ["At their nearest, the two edges' k-points lie 0.26 Å⁻¹ apart.", "The gap with spin–orbit coupling is HSE06's, less the 0.11 eV that the coupling takes from the gap in VASP's r²SCAN on this structure. That is only an estimate, and may be too wide, since VASP's band edges weren't searched for. The least direct gap with it is estimated in the same way. The coupling can't be added in our DFT code, since our PAW files with 4f electrons in the core are only scalar-relativistic.", "The remaining notes are on the crystal's structure and ground state.", "The ground state's band edges weren't searched for again with spin–orbit coupling, so its gap with that may be too wide."]}, "run_times": {"this_property": ["Our DFT code, HSE06 single point with band energies (20 atoms, 32 k-points, bands at 1 k-point): 3.2 min on 16 vCPUs (AMD EPYC)."]}}